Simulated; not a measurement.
{"formula": "AlP3O9", "space_group": "P2_1/c", "property": "band gap", "method": {"name": "HSE06, without phonons or spin–orbit coupling, but for the values that name the coupling", "program": "dft"}, "notes": ["HSE06's band edges were sought on its k-mesh, at points where the ground state's bands lie at or near their edges, and where its own levels pointed to a narrower gap. So a place that symmetry doesn't fix is usually taken from those bands, and is only rough.", "Coordinates of k are in the reciprocal axes of the conventional cell."], "structure": {"cell": {"a": 6.108, "b": 15.115, "c": 8.218, "beta": 105.13}, "sites": [["Al", "4e", 0.1149, 0.1381, 0.3768], ["P", "4e", 0.1451, 0.0443, 0.718], ["P", "4e", 0.2013, 0.1627, 0.017], ["P", "4e", 0.4154, 0.6128, 0.2096], ["O", "4e", 0.0548, 0.0151, 0.3395], ["O", "4e", 0.0655, 0.1542, 0.142], ["O", "4e", 0.1497, 0.0764, 0.9024], ["O", "4e", 0.1652, 0.1216, 0.6111], ["O", "4e", 0.1746, 0.2416, 0.9076], ["O", "4e", 0.1945, 0.6581, 0.1447], ["O", "4e", 0.3743, 0.5121, 0.2536], ["O", "4e", 0.4226, 0.1148, 0.3972], ["O", "4e", 0.4656, 0.1523, 0.1084]], "relaxed_in": "r²SCAN", "starting_structure": "a measured one from the Crystallography Open Database"}, "values": {"band_gap_eV": 7.93, "gap_type": "indirect, but nearly direct", "valence_top_at": "near k = (0.14, 0, 0.2)", "conduction_bottom_at": "Γ", "least_direct_gap_eV": 7.94, "least_direct_gap_at": "Γ", "band_gap_with_spin_orbit_eV": 7.94}, "ground_state": {"method": "r²SCAN", "program": "dft", "energy_above_hull_meV_per_atom": 0, "band_gap_eV": 6.8, "magnetic_order": "none"}, "notes_on_the_results": {"notes": ["At their nearest, the two edges' k-points lie 0.25 Å⁻¹ apart.", "The gap with spin–orbit coupling is HSE06's, plus the 0.01 eV that the coupling adds to the gap in r²SCAN on this structure."], "on_the_method": {"known_error": "In our tests on 19 crystals other than halides to which it gave over 6 eV, HSE06 missed the measured gap, mostly an edge of absorption, by 0.65 eV on average, and was usually too narrow."}}, "run_times": {"this_property": ["HSE06 single point with band energies (52 atoms, 10 k-points, bands at 1 k-point): 24 s on 32 vCPUs (AMD EPYC).", "r²SCAN+SOC single point with band energies (52 atoms, 12 k-points, with a search for the band edges over many further k-points): 37 s on 16 vCPUs (AMD EPYC).", "Together these used 23 vCPU-minutes.", "Of these, the runs added for a study of the band edges with spin–orbit coupling (methods run: r²SCAN+SOC) used 9.9 vCPU-minutes.", "A calculation may also rest on runs that weren't added for it."]}}